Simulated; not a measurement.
{"formula": "GeS2", "space_group": "P2_1/c", "property": "relaxed structure and ground state", "method": {"name": "optB88-vdW", "program": "VASP 6.6.1", "in_general": "The crystal is relaxed with density functional theory in VASP, a plane-wave PAW code, using optB88-vdW, a nonlocal van der Waals functional, with spin. DFT starts from a learned potential's guess (PET-MAD or PET-OMat) where that lies near the starting structure, and from the starting structure too where the guess goes far. A few collinear magnetic orders are tried wherever a moment survives, and the relaxation keeps the starting symmetry unless such an order lowers it. All this is at 0 K, for perfectly ordered crystals, without zero-point energy, spin–orbit coupling or a Hubbard U. VASP gives the energies, forces and stresses, and our own optimiser moves the atoms and the cell, with the stress corrected for the finite cutoff."}, "structure": {"cell": {"a": 6.778, "b": 16.283, "c": 11.332, "beta": 90.98}, "sites": [["Ge", "4e", 0.1549, 0.1531, 0.2762], ["Ge", "4e", 0.1791, 0.6917, 0.7768], ["Ge", "4e", 0.324, 0.1493, 0.7198], ["Ge", "4e", 0.3421, 0.5019, 0.7002], ["S", "4e", 0.0671, 0.167, 0.5962], ["S", "4e", 0.1737, 0.6768, 0.2159], ["S", "4e", 0.1807, 0.6101, 0.6166], ["S", "4e", 0.2213, 0.0366, 0.3774], ["S", "4e", 0.2702, 0.1133, 0.0984], ["S", "4e", 0.3294, 0.2441, 0.8632], ["S", "4e", 0.3284, 0.0234, 0.8035], ["S", "4e", 0.4245, 0.6633, 0.906]], "relaxed_in": "optB88-vdW", "starting_structure": "a measured one from the Crystallography Open Database", "before_relaxation": {"space_group": "P2_1/c", "cell": {"a": 6.72, "b": 16.101, "c": 11.436, "beta": 90.88}, "sites": [["Ge", "4e", 0.157, 0.1531, 0.2787], ["Ge", "4e", 0.1734, 0.6927, 0.7777], ["Ge", "4e", 0.3286, 0.1514, 0.7202], ["Ge", "4e", 0.3396, 0.5026, 0.7057], ["S", "4e", 0.0728, 0.1681, 0.6], ["S", "4e", 0.1687, 0.6773, 0.2141], ["S", "4e", 0.1767, 0.6091, 0.6236], ["S", "4e", 0.221, 0.037, 0.3774], ["S", "4e", 0.2708, 0.1126, 0.1067], ["S", "4e", 0.3274, 0.2436, 0.8631], ["S", "4e", 0.3339, 0.0255, 0.7989], ["S", "4e", 0.4211, 0.6684, 0.902]]}}, "values": {"volume_Å3_per_atom": 26.05, "density_g_per_cm3": 2.91, "formation_energy_eV_per_atom": -0.338, "band_gap_eV": 2.13, "least_direct_gap_eV": 2.13, "magnetic_order": "none"}, "measured": ["Measured at an unlisted temperature: a = 6.720 Å, b = 16.101 Å, c = 11.436 Å and β = 90.88° (Dittmar and Schäfer, Acta Crystallographica B 31, 2060, 1975; COD 2106673). The relaxed volume is 1.1% larger. In the measured cell, the relaxed fractional coordinates put every atom within 0.10 Å of its measured place."], "notes_on_the_results": {"notes": ["Relaxed GeS₂: space group P2_1/c, 48 atoms in the primitive cell, 26.05 Å³ per atom, 2.91 g/cm³", "Neighbours: Ge1, Ge2, Ge3 and Ge4 have 4 S at 2.24 to 2.27 Å [GeS₄ tetrahedron, angles 95 to 116°]. S1, S2, S3, S4, S5, S6, S7 and S8 have 2 Ge at 2.24 to 2.27 Å (82 to 102° apart). The shortest Ge–Ge distance is 2.96 Å.", "The strongest bonds, judged by their lengths, form layers, and the shortest contact between those is S–S at 3.43 Å.", "DFT ends in this structure both from the starting structure and from a learned potential's guess.", "Formation energy: −0.338 eV per atom, from Ge (space group Fd-3m) and orthorhombic S₈ (space group Fddd).", "Magnetism: no moments survive from a start with parallel spins.", "Band gap (optB88-vdW): 2.13 eV, direct, at Γ."]}, "run_times": {"this_calculation": ["The learned potential PET-MAD, first guess at the structure, which DFT may not use (48 atoms): 14 s on 4 vCPUs (Intel Xeon).", "VASP, optB88-vdW single point, 2 runs (48 atoms, spin-polarised, light settings): 3.7 min (4 k-points) and 5.5 min (6 k-points) on 32 vCPUs (AMD EPYC).", "The learned potential PET-OMat, finite-difference Hessian to precondition DFT's relaxation, 4 runs (48 atoms): 15 to 24 s each on 4 vCPUs (AMD EPYC), summing to 78 s.", "VASP, optB88-vdW relaxation, 4 runs (48 atoms): from 11 min (6 k-points, 3 steps) to 43 min (24 k-points, 5 steps) on 32 vCPUs, summing to 91 min.", "VASP, optB88-vdW single point with band energies (48 atoms, 8 k-points, bands at 39 k-points): 21 min on 32 vCPUs (AMD EPYC).", "Together these used 65 vCPU-hours."]}}